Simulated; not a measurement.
{"material": "amorphous Ge₁₅Sb₁₀Te₇₅", "family": "selector and phase-change alloys", "design": {"base": "Te", "second": "Sb", "second_percent": 10, "third": "Ge", "third_percent": 15, "fourth": null, "fourth_percent": 0}, "nominal_atomic_percent": {"Ge": 15.0, "Sb": 10.0, "Te": 75.0}, "method": "One cell of this glass, which learned potentials quenched from the melt and DFT then relaxed. One cell's values scatter about the glass's. The melts were cooled under a load, which was chosen to bring six trial glasses near their measured densities. So fast a quench leaves more disorder than a real glass has, and the composition may really crystallise or unmix. VASP then calculated the cells in r²SCAN+rVV10 at one k-point, without spin. A cell counts as relaxed if no force is over 0.15 eV/Å. A learned potential proposes how the ions follow a strain or a field, and directions in which it slides are pinned. That can leave one cell's modulus a fifth too high. The moduli are Voigt's averages, an upper bound. Neighbours are counted within 0.4 Å of the sum of their covalent radii but not across four-membered rings, and their means are over the atoms. The mean bond length averages each kind of bond's median. The formation energy is from the elements' crystals and molecules, whose runs had their own cutoff and k-meshes, with no correction. The electrons' responses are plain r²SCAN's. The spectrum is of independent electrons on a finer mesh, with the empty bands raised by HSE06's shift. Tauc's line is fitted where α is 100,000 to 400,000 per cm. The index is at 1550 nm, from that spectrum alone. The index leaves out the defects' absorption, below the Tauc gap or under 0.25 eV in r²SCAN. A nearly gapless cell's index can be a fifth from the others'.", "check_against_measurements": {"summary": "Against measurements on chalcogenide films and glasses, this method's mean error, and its root-mean-square error in a change, were: density 3% low and 4% (32 cases, and 1 with no value); Young's modulus 14% low and 20% (32 cases); index 7% high and 11% (18 cases); dielectric constant κ 4% high and 24% (8 cases, and 2 with no value); Tauc gap 22% low and 29% (27 cases). Over amorphous materials of all sorts, they were 1% high and 2% for 50 bond lengths, and 1% high and 13% for 53 coordination numbers. Between like materials the Tauc gap did no better than predicting no change. There were too few cases to judge dielectric constant κ. No formation energy or thermal conductivity was compared.", "properties": {"density": {"bar": "met", "least_change_taken_as_resolved": "10%"}, "Young's modulus": {"bar": "missed, with an error in a change of 20%, against a bar of 13% and 44% for predicting no change", "least_change_taken_as_resolved": "22%"}, "refractive index": {"bar": "missed, with an error in a change of 11%, against a bar of 3.5% and 22% for predicting no change", "least_change_taken_as_resolved": "13%"}, "mean bond length": {"bar": "missed, with an error in a change of 2.7% among films, against a bar of 2% and 22% for predicting no change", "least_change_taken_as_resolved": "4%"}, "mean coordination number": {"bar": "missed, with an error in a change of 13% (15% among films), against a bar of 10% and 69% for predicting no change", "least_change_taken_as_resolved": "17%"}}, "failed": {"Tauc gap, between like materials": "an error in a change of 29%, against a bar of 9% and 24% for predicting no change"}}, "atoms_in_the_cell": {"Ge": 15, "Sb": 10, "Te": 75}, "density_g_per_cm3": 5.644, "youngs_modulus_gpa": 20.849, "mean_coordination": 2.56, "mean_bond_length_angstrom": 2.775, "formation_energy_ev_per_atom": 0.069, "refractive_index": 4.846, "tauc_gap_ev": 0.517, "bulk_modulus_gpa": 17.833, "shear_modulus_gpa": 7.987, "hse06_gap_between_levels_at_gamma_ev": 0.296, "failures": ["It gave no response to a field. Its gap in r²SCAN is under 0.25 eV, which is too narrow for a finite field."], "structure_from_the_learned_potential": {"cubic_cell_side_angstrom": 15.113, "positions_angstrom": {"Ge": [[4.292, 13.8, 13.646], [0.64, 10.999, 9.987], [4.635, 2.908, 13.274], [9.142, 12.804, 1.629], [8.228, 9.418, 2.963], [2.348, 0.417, 7.266], [2.457, 14.853, 3.39], [11.615, 2.084, 0.12], [0.412, 11.998, 5.15], [14.064, 14.582, 2.443], [13.061, 5.101, 2.354], [7.76, 5.847, 9.518], [11.612, 5.682, 9.139], [4.143, 12.95, 9.21], [8.691, 9.461, 11.18]], "Sb": [[1.813, 8.686, 14.197], [4.605, 8.575, 7.394], [12.671, 10.299, 11.75], [13.884, 8.962, 6.846], [11.62, 11.491, 4.179], [2.309, 11.89, 1.159], [0.302, 3.138, 5.015], [8.73, 5.473, 1.787], [4.63, 2.341, 9.424], [5.094, 7.432, 1.695]], "Te": [[6.761, 12.469, 2.717], [13.534, 4.546, 7.756], [14.937, 2.791, 13.797], [5.87, 4.76, 2.599], [7.583, 1.936, 4.344], [1.801, 11.888, 7.78], [4.72, 0.813, 15.035], [6.672, 3.297, 6.51], [14.905, 6.641, 14.315], [4.935, 11.676, 15.036], [0.295, 6.216, 2.159], [7.369, 7.652, 7.645], [2.727, 11.065, 11.592], [8.577, 14.0, 14.503], [2.374, 3.578, 3.124], [3.929, 6.744, 13.714], [14.334, 11.824, 2.625], [5.846, 13.59, 11.567], [13.159, 11.687, 6.888], [13.127, 8.937, 3.974], [2.457, 2.977, 7.613], [13.343, 2.61, 3.069], [10.539, 10.583, 1.556], [1.63, 6.487, 8.822], [14.542, 8.695, 10.213], [1.233, 0.05, 1.129], [10.122, 14.668, 6.874], [9.089, 1.261, 1.03], [3.281, 12.415, 3.8], [2.167, 9.107, 1.846], [1.58, 9.526, 5.921], [4.111, 1.602, 3.966], [7.641, 12.709, 5.368], [9.217, 10.608, 13.435], [1.8, 13.34, 12.971], [12.462, 14.523, 0.222], [9.863, 3.273, 3.558], [9.942, 12.738, 11.567], [10.397, 15.084, 9.64], [7.733, 0.674, 9.215], [6.953, 1.056, 11.862], [14.855, 4.116, 11.365], [10.645, 14.398, 3.053], [3.525, 6.024, 6.671], [9.367, 7.128, 4.042], [1.388, 14.466, 9.404], [0.591, 15.06, 5.263], [9.2, 10.461, 5.615], [12.867, 8.481, 14.969], [13.934, 0.259, 13.0], [13.529, 1.988, 8.829], [9.564, 4.077, 8.788], [13.823, 12.628, 10.654], [11.493, 5.401, 0.349], [2.759, 2.156, 11.493], [4.674, 14.462, 6.917], [8.919, 6.931, 11.642], [7.635, 3.394, 14.736], [6.153, 10.031, 10.875], [11.053, 7.909, 7.884], [6.271, 11.29, 8.431], [2.925, 4.431, 14.849], [12.577, 5.848, 11.578], [12.762, 0.528, 6.62], [7.543, 8.043, 0.444], [3.574, 8.118, 10.034], [6.266, 5.882, 5.244], [0.141, 6.072, 5.076], [14.184, 10.791, 14.142], [5.474, 4.898, 10.379], [12.193, 6.257, 4.624], [11.187, 1.838, 12.547], [8.924, 3.538, 12.245], [5.641, 8.79, 4.2], [10.287, 10.72, 9.508]]}}, "structure_relaxed_by_dft": {"cubic_cell_side_angstrom": 15.175, "positions_angstrom": {"Ge": [[4.357, 14.01, 13.601], [0.638, 11.226, 9.971], [4.762, 3.001, 13.561], [9.125, 12.845, 1.619], [8.12, 9.423, 3.001], [2.403, 0.498, 7.14], [2.39, 14.916, 3.36], [11.781, 2.203, 0.421], [0.393, 12.015, 5.041], [14.142, 14.647, 2.489], [13.017, 5.192, 2.253], [7.705, 5.905, 9.551], [11.715, 5.515, 9.249], [4.181, 13.076, 9.042], [8.551, 9.584, 11.085]], "Sb": [[1.735, 8.698, 13.981], [4.5, 8.745, 7.256], [12.665, 10.655, 11.851], [13.892, 8.874, 7.189], [11.662, 11.376, 4.177], [2.378, 11.911, 0.973], [0.437, 3.155, 5.141], [8.828, 5.486, 1.879], [5.157, 2.132, 9.888], [5.051, 6.952, 1.766]], "Te": [[6.78, 12.499, 2.779], [13.404, 4.301, 7.626], [0.113, 2.816, 13.851], [6.149, 4.424, 2.778], [7.863, 1.497, 5.168], [1.81, 11.998, 7.72], [4.728, 0.814, 0.033], [6.501, 3.188, 6.853], [14.753, 6.816, 14.356], [4.965, 11.824, 14.934], [0.206, 6.316, 2.081], [7.283, 7.665, 7.651], [2.698, 11.304, 11.602], [8.634, 14.171, 14.625], [2.383, 3.556, 3.089], [3.458, 6.587, 13.148], [14.257, 11.86, 2.576], [5.899, 13.834, 11.481], [13.243, 11.628, 6.85], [13.201, 8.854, 4.18], [2.378, 3.11, 7.368], [13.277, 2.659, 2.814], [10.454, 10.581, 1.507], [1.545, 6.563, 8.699], [14.622, 8.92, 10.295], [1.186, 0.05, 1.075], [10.489, 13.902, 7.679], [9.2, 1.443, 1.404], [3.194, 12.442, 3.68], [2.497, 9.086, 1.527], [1.674, 9.66, 5.946], [4.145, 1.575, 3.894], [7.908, 12.87, 5.298], [8.953, 10.407, 13.5], [1.82, 13.571, 12.983], [12.405, 14.687, 0.373], [9.769, 3.075, 3.852], [10.034, 12.731, 12.181], [10.963, 0.203, 10.527], [8.495, 0.148, 9.192], [7.089, 1.245, 11.836], [0.076, 4.153, 11.433], [10.684, 14.366, 3.084], [3.431, 6.164, 6.552], [9.387, 7.221, 4.171], [1.564, 14.752, 9.379], [0.511, 15.137, 5.241], [9.093, 10.355, 5.578], [12.843, 8.778, 15.029], [13.819, 0.407, 13.114], [13.7, 1.624, 8.194], [9.492, 4.097, 8.861], [13.893, 12.885, 10.556], [11.469, 5.695, 0.255], [2.986, 2.182, 11.653], [4.707, 14.53, 6.738], [8.934, 7.074, 11.572], [7.722, 3.427, 14.909], [6.044, 10.225, 10.752], [11.256, 7.776, 8.012], [6.319, 11.423, 8.253], [2.946, 4.566, 14.985], [12.968, 5.849, 11.575], [11.898, 0.668, 6.282], [7.462, 7.686, 0.461], [3.487, 8.279, 9.907], [6.356, 5.667, 5.411], [0.046, 6.07, 5.039], [14.283, 11.026, 14.184], [5.391, 4.92, 10.279], [12.2, 6.235, 4.652], [11.306, 2.146, 12.674], [8.861, 3.78, 12.341], [5.566, 8.489, 4.125], [10.198, 11.074, 9.688]]}}, "run_times": ["melt and quench on a learned NEP in LAMMPS, and an anneal on PET-MAD-S 1.6, 6 runs (100 atoms): 997 to 1,146 s each on 4 vCPUs (AMD EPYC).", "r²SCAN+rVV10 relaxation in VASP, 6 runs (100 atoms): 805 to 3,038 s each on 16 vCPUs (AMD EPYC).", "a step, with no result, 4 runs: 75 to 145 s each on 16 vCPUs (AMD EPYC, Intel Xeon).", "r²SCAN+rVV10 elastic constants in VASP, 6 runs (100 atoms): 1,073 to 1,775 s each on 16 vCPUs (AMD EPYC, Intel Xeon).", "HSE06 levels in VASP, 4 runs (100 atoms): 260 to 414 s each on 16 vCPUs (AMD EPYC).", "r²SCAN optical spectrum in VASP, 4 runs (100 atoms): 587 to 1,019 s each on 16 vCPUs (AMD EPYC, Intel Xeon)."]}